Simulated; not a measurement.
{"formula": "Rb2K3NaBr6", "space_group": "C2/m", "property": "spin–orbit splittings at the band edges", "method": {"name": "r²SCAN with spin–orbit coupling", "program": "dft", "known_error": "In our tests on 11 semiconductors with no atom heavier than tellurium, r²SCAN's split-off energies were typically 5% under the measured ones (in Carrier and Wei, arXiv:cond-mat/0403409), while its gaps are usually too narrow, and its spin splittings have had only one test against measurement (Sakano et al., arXiv:1205.3005)."}, "notes": ["The bands, and so the gap, were made self-consistent with spin–orbit coupling, with no atom moved.", "The crystal has an inversion, which with time reversal keeps every level twofold, so no band's spins are split.", "The remaining notes are on the crystal's structure and ground state.", "The gap of a halide in r²SCAN+rVV10 is typically 25 to 35% too narrow, by our tests."], "caution": "Some of these results are doubtful; see the notes after them.", "structure": {"cell": {"a": 8.054, "b": 13.931, "c": 7.993, "beta": 109.68}, "sites": [["Rb", "4g", 0, 0.1657, 0], ["K", "2c", 0, 0, 0.5], ["K", "4h", 0, 0.3291, 0.5], ["Na", "2b", 0, 0.5, 0], ["Br", "4i", 0.2748, 0, 0.248], ["Br", "8j", 0.2388, 0.3441, 0.2495]], "relaxed_in": "r²SCAN+rVV10", "starting_structure": "a calculated one from the Alexandria database"}, "values": {"r²SCAN_gap_without_the_coupling_eV": 4.96, "r²SCAN_gap_with_the_coupling_eV": 4.81, "valence_top_at": "Γ", "conduction_bottom_at": "Γ", "valence_spin_splitting_meV": 0, "valence_spin_splitting_coefficient_α_eV_Å": 0, "conduction_spin_splitting_meV": 0, "conduction_spin_splitting_coefficient_α_eV_Å": 0}, "ground_state": {"method": "r²SCAN+rVV10", "program": "dft", "energy_above_hull_meV_per_atom": 21, "magnetic_order": "none"}, "notes_on_the_results": {"notes": ["Without the coupling, the valence edge at Γ has three levels within 26 meV. With it, the second pair of levels there lies 15 meV lower than the first, and the third 325 meV lower. The closest fit to one threefold level has a split-off energy of 317 meV. That doesn't count as a value, since without the coupling another level lies only 265 meV beyond them, and may be among those pairs.", "Without the coupling, the conduction edge isn't a threefold level that lies clear of the other bands, so it gets no split-off energy."]}, "run_times": {"this_property": ["r²SCAN single point, 2 runs (12 atoms): 9 s (3×3×3 k-mesh) and 26 s (96 k-points) on 4 vCPUs (Intel Xeon).", "r²SCAN single point with band energies (12 atoms, 3×3×3 k-mesh, bands at 80 k-points): 23 s on 16 vCPUs (Intel Xeon).", "r²SCAN single point with band energies (12 atoms, 3×3×3 k-mesh, bands at 5 k-points): 12 s on 4 vCPUs (Intel Xeon).", "r²SCAN+SOC single point with band energies (12 atoms, 3×3×3 k-mesh, with a search for the band edges over many further k-points): 15 s on 16 vCPUs (Intel Xeon).", "Together these used 13 vCPU-minutes."]}}